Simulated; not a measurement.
{"film": "RhSi", "face": "MnP-type RhSi(011)", "precursor": "Rh(CH2CHCH2)(CO)2", "co_reactants": ["SiH3N(CH3)2"], "about": "A calculated cycle of thermal atomic layer deposition (ALD), in growth on one face of the film itself, so it says nothing of nucleation on another material. Its values are calculated, and use a measurement only where they say so. The precursor and the process may never have been tried, and volatility wasn't calculated. * marks an adsorbed species, (g) a gas and (s) a solid. Formulas show which atoms are joined, and no multiple bonds.", "caveat": "In rev-vdW-DF2's tests of this slab with Cl, CO and an adatom, a finer k-mesh than the energies' moved an energy of adsorption by up to 0.02 eV (1.2%), and more held layers by 0.05 eV (3.8%), where the percentages are of those energies' mean size. The film is taken to be this form of the crystal, though it may grow in another, or be amorphous.", "series": ["Thermal ALD on MnP-type RhSi(011) with SiH3N(CH3)2, in which the metal's precursor changes", "Thermal ALD on MnP-type RhSi(011) from Rh(CH2CHCH2)(CO)2, in which the co-reactant changes", "Thermal ALD from Rh(CH2CHCH2)(CO)2 and SiH3N(CH3)2, in which the film or its face changes"], "conditions": "Rh(CH2CHCH2)(CO)2 at 10 Pa for 2 s, then SiH3N(CH3)2 at 100 Pa for 10 s, each followed by 5 s in vacuum.", "method": {"slab": "The slab was cut from the crystal at rev-vdW-DF2's lattice (a = 5.570, b = 3.107, c = 6.393 Å), and is 7.0 Å thick, with its lowest 50% of atoms held and Si outermost. In rev-vdW-DF2 it had the lowest surface energy of 38 endings of 9 low-index faces that aren't polar, each in its smallest cell, at chemical potentials midway between those of the film's equilibria with its two neighbouring solids.", "dft": "Plane-wave PAW DFT in our DFT code. Each adsorbed fragment and each step was calculated alone on a slab about 11 to 14 Å wide. Learned potentials proposed poses and paths, and rev-vdW-DF2 gave the structures and the adsorbates' harmonic vibrations. r²SCAN+rVV10, optB88-vdW and RPBE are single points on those. optB88-vdW is close kin to rev-vdW-DF2, so their agreement shows little. RPBE has no dispersion, and can leave a molecule unbound on those structures, which acts as a false barrier to its landing, so its kinetics means little for bulky precursors.", "network": "The steps were listed by rule: the loss of each ligand, the scissions of small fragments, chosen transfers of H and of ligands, and the ways to volatile products. A step outside that list may be faster. A metal complex or silane that any of our cycles doses is taken only in the pose in which it lands, even where a step makes it on the face. Some have a form that is lower by 0.2 to about 2 eV, so such a step can be far too slow. A larger ligand breaks down only by the one or two routes that a rough search with the learned potential PET-MAD found easiest, and takes H in one order. That choice matters: for one Ru precursor, adding other cycles' carbon fragments cut the growth 7 to 600 times, and the precursor's own deposition thousands of times.", "rates": "Harmonic transition-state theory, on the adsorbates' own modes less a saddle's lowest, with those under 50 cm⁻¹ raised to that, and ideal gases with their full entropy. There's no tunnelling, and equivalent paths count once. Diffusion and a molecule's landing in its adsorbed state are assumed to have no barrier. An atom joins or leaves a solid, with no barrier, as a bare adatom. On a flat face a lone one usually lies well above the solid, so the last ligand may leave more easily at a real step or island. A metal atom can also do so with one of the face's O, as at a kink, and in a further run with one halogen. Either can give etching, which may or may not be real. Where DFT's layers of a compound film's own elements, or of Al or Zn, gather into islands, atoms also pass straight between those and the solids, which can speed etching as well as growth, though a step's values are a lone adatom's. Other atoms first have to leave theirs.", "simulation": "Our own mean-field rate equations, with 15 sites a nm² and nothing fitted to measurements, ran from the clean face for up to 100 cycles. Residues can go on building up for thousands, so even a growth that isn't marked as still changing may later fall, or stop. By-products never return, one with a metal, Si or B but no C or H leaves no faster than its vapour pressure in that functional allows (where it isn't also a reactant, and the calculated solids and 100 Pa of O2 can make it up; RPBE's is often many powers of ten above the others', and can give false etching), and the face keeps its structure. In a cycle, residues stay on top and block the face, and a solid that their chemical potentials favour is only noted. The precursor was also run by itself, on the steps that all its cycles on this face share, and once more with its metal's carbides, nitrides, oxides and phosphides free to grow and one atomic layer of the film within reach. Any carbon of its own can also become graphite, with no barrier, in a third such run, and in no other. In those three its own O, and its N except on a nitride, are crowded as its other fragments are. No other solid has a surface of its own, so the model can miss the growth of an oxide that ends a real window. The cycles ended sooner only where they repeated exactly, or were very slow to integrate. Any others are marked as still changing if their deposit varied by over 5% plus 0.005 atoms a nm² in the last 30, unless they swing. A swing's mean can depend on the time steps. The metal and each calculated compound of the film's two elements can grow, with no barrier to nucleation or to mixing, though a bare metal atom reaches a compound only through its pure solid, and one atomic layer of the earlier film can react in each cycle, or in the whole of a reactant's run by itself. Many windows rest on that depth. Si or B that nothing takes up stays adsorbed, so its dose limits itself by assumption. Bare foreign adatoms that are under 1e-20 a site name no solid, unless the face also holds islands of them, or bare carbon chains.", "crowding": "A fragment's binding weakens as in DFT's layers of it, or of one with the same two or more atoms other than H, and steeply beyond the densest, which a small cell can make too sharp for a large ligand. Any other, and NH3, is raised by the layer's spreading pressure times its van der Waals footprint, and if it's volatile by at most its binding. Any attraction in DFT's layers is left out, unless single atoms gather into islands. A gas with a calculated vapour pressure counts as volatile above 1e-4 Pa, a sharp switch that can itself start or stop the growth. Only this cycle's own layers lend their curves, so another cycle on this face may crowd the same fragment differently. A molecule that may lie on top of the layer takes almost no room, so one that evaporates slowly can pile up past a layer. A metal complex's saddle is raised as its reactants are, and any other by the mean of its two sides. There are no hydrogen bonds between unlike species, so NH3 and H2O are hindered too much. In 5678 of our rev-vdW-DF2 calculations of a fragment or a saddle in a layer of another, made after this rule was chosen, the mean rise was 0.52 eV, and 0.80 eV by this rule, whose mean error was 0.50 eV (77% of the rises' mean size). 40% of those layers were of O, CO, Cl or F, and 75% on pure metals. A full layer can jam, since a step's products need their whole size in it, which can give a false lack of growth. Growth can be very sensitive to those sizes: making one residue 7% smaller cut one cycle's a hundredfold, and giving fragments that differ only in H their own sizes, in place of one, moved some onsets by over 200 K, in several functionals alike. The model also assumes that H crowds only H, that bare metal atoms crowd only each other, that a co-reactant's own O, N, halogen, Si, B, Al or Zn species crowd only each other (but for O beside a halide or oxide precursor), and that all the rest crowd each other. In DFT's layers those groups do crowd each other. The assumption stands in for a real layer's defects and for reactions on top of it, so the groups' amounts can add up to more than a real face holds. One further run has a single group. Where a layer was calculated in two cells, and its lone fragment binds more strongly in the wider one than in the narrower, that gain is left out, as is any smaller repulsion."}, "checks_against_measurements": ["This model missed our pass mark against published processes (70% of each outcome right, and temperatures within 50 K, better than guessing their median and 75% in order). So did an earlier version, whose cases guided its changes. It ran at its own doses, on flat faces, and is fitted to no case, but wasn't built blind to any. Growth counted, self-limited or not, at any temperature that the paper tried, unless one foreign solid stayed favoured. The figures are rev-vdW-DF2's. Its new cases are too few for a pass. Of 6 processes that grew the metal, it grew it in 3, but all of those are just old cases with one more dose. In 6 that grew an oxide or a nitride, it grew no metal, but nothing else either. For 7 precursors, its temperatures of decomposition were a mean 219 K from the published ones (42% of the absolute temperature; +162 K with its sign), or 120 K (23%; +40 K) if their carbon can become graphite, against 85 K for guessing their median. Many of the published ones are only upper bounds, and one is disputed. On the old cases, which are no test of the changes, it grew the metal in 19 of the 24 that did (RPBE in 4, and rev-vdW-DF2 in 2 if every adsorbate crowds every other), and wrongly in 3 of the 11 that didn't. It was off by 78 K (16%; +58 K) in 18 lowest reported temperatures of growth, against 47 K for guessing, and by 267 K (50%; +255 K) in 8 of decomposition, or 126 K (24%; +37 K) with graphite, against 86 K. Temperatures outside 50 to 650 °C count as those ends, and without graphite 9 of the 15 precursors didn't decompose below 650 °C. Most of the processes that grew the metal burn the ligands of Ru, Rh or Ir, and none confirms the model's growth from a chloride, or of a silicide or an aluminide.", "Against the tabulated enthalpies of 26 whole reactions of 12 precursors (halides, carbonyls and RuO₄), for each molecule of precursor, the mean absolute error was 1.57 eV (47% of the mean size) in rev-vdW-DF2, 1.59 (47%) in r²SCAN+rVV10, 1.94 (57%) in optB88-vdW and 1.76 (52%) in RPBE. Every one was too far uphill in every method, so the methods' spread doesn't show this error. VASP repeated three of them in all but RPBE, and was a further 0.05 to 0.36 eV uphill (2% to 13% of the error). In rev-vdW-DF2, 93 differences between them of over 0.3 eV (5.1 on average) were 15% off, and 95% had the right sign. So rev-vdW-DF2 missed our pass mark (0.5 eV and 15%). For 3 that burn two precursors' ligands, the mean absolute error was 5.53 eV (8.9% of the mean size) in rev-vdW-DF2, 4.46 (7.1%) in r²SCAN+rVV10, 5.67 (9.1%) in optB88-vdW and 4.88 (7.8%) in RPBE. So rev-vdW-DF2 missed our pass mark (the same).", "Against 15 barriers of small molecules on Ru, Rh, Ir and NiAl, derived from measurements (three are those of functionals that match molecular beams, one of them RPBE), the mean absolute error was 0.41 eV (46% of the mean size) in rev-vdW-DF2, 0.50 (55%) in r²SCAN+rVV10, 0.35 (39%) in optB88-vdW and 0.16 (18%) in RPBE. On average rev-vdW-DF2 put the 7 from the gas 0.56 eV (77%) too low, the 5 splittings on the surface 0.29 eV (31%) too low and the 3 recombinations 0.28 eV (22%) too high. In rev-vdW-DF2, 29 differences between them of over 0.2 eV (0.87 on average) were 58% off, and 86% had the right sign. So rev-vdW-DF2 missed our pass mark (0.2 eV and 25%, with differences under 50% off and 85% right in sign). RPBE met it. Trends between faces are barely tested. No measured case had a halogen, a precursor or a large ligand, or was on Mo or a silicide.", "Against 9 binding energies of H, O and small molecules on Ru, Rh and Ir, derived from measurements, the mean absolute error was 0.33 eV (29% of the mean size) in rev-vdW-DF2, 0.49 (43%) in r²SCAN+rVV10, 0.33 (29%) in optB88-vdW and 0.29 (25%) in RPBE. In rev-vdW-DF2, all of them were too strong. RPBE's error is mostly that of NH₃ and two alkanes, which it binds too weakly or not at all. In rev-vdW-DF2, 7 differences between them of over 0.2 eV (0.61 on average) were 25% off, and 100% had the right sign. So rev-vdW-DF2 missed our pass mark (0.2 eV and 25%, with differences under 50% off and 85% right in sign). Trends between faces are barely tested. No measured case had a halogen, a precursor or a large ligand, or was on Mo or a compound."], "this_network": {"fragments": 85, "steps": {"with a saddle": 130, "with no saddle on their lowest proposed path": 4, "with an estimated top": 4, "left out for want of a value": 1}, "layers": 21, "left_out": ["Rh(CH2CHCH2)* + H* → Rh* + CH3CHCH2*"]}, "how_steps_are_given": "Each functional's list is the reaction energy and the barrier (electronic, in eV), and log10 of the rate constant per second at 200, 300 and 400 °C. All are for the bare face, and count from reactants that lie apart, so crowding changes them. A rate is the constant times each reactant's coverage, and a landing's is for one site at its dose's pressure. The bonds and the prefactor are rev-vdW-DF2's, and the prefactor goes with the electronic barrier at 300 °C. The lists of fastest steps rank only scissions, chosen transfers and desorption, and not additions or most other reverse steps, which may be faster.", "cycle": {"simulation": "rev-vdW-DF2's at 325 °C", "outcome": "self-limited growth; a dose converts or removes nearly all of the main solid within reach, so the amounts may depend on that assumed depth", "its last cycle's balance for each Rh atom, to two figures, without traces but with side reactions, which an endless supply of gas can make huge": "Rh(CH2CHCH2)(CO)2(g) + 1.3 SiH3N(CH3)2(g) → 0.33 Rh3Si4(s) + 0.92 CH3CHCH2(g) + 0.5 HN(CH3)2(g) + 0.11 CH2CCH2(g) + 0.62 CH3NCH2(g) + 0.21 HCN(g) + 2 CO(g) + 2 H2(g)", "route": "One closed route along that cycle's net flows, for one unit of Rh3Si4. Others run beside it, so its net reaction needn't be the balance.", "net": {"reaction": "3 Rh(CH2CHCH2)(CO)2(g) + 4 SiH3N(CH3)2(g) → Rh3Si4(s) + 3 CH3CHCH2(g) + 4 HN(CH3)2(g) + 6 CO(g) + 5/2 H2(g)", "electronic energy, and free energy at 200, 300 and 400 °C with each gas at 1 bar, in eV": {"rev-vdW-DF2": [-2.58, -7.65, -8.72, -9.76], "r²SCAN+rVV10": [-2.77, -7.84, -8.9, -9.95], "optB88-vdW": [-1.95, -7.02, -8.08, -9.13], "RPBE": [-2.31, -7.38, -8.45, -9.49]}, "agreement": "The functionals agree on the sign at 300 °C, where they differ by up to 0.82 eV, or 10% of its mean size.", "by_other_methods": {"about": "Enthalpy at 298 K, partly from measurement. The gases and the solid's free atoms are in each method, in Gaussians, with rev-vdW-DF2's vibrations. The atoms condense by their elements' measured enthalpies of sublimation (CRC Handbook, 2000), and a compound forms from its elements in rev-vdW-DF2. It has no spin–orbit coupling, whose lowering of a heavy atom would put deposition further downhill. No rate or simulation uses it. Against the tabulated enthalpies of 12 reductions of gaseous halides and oxides by H₂, the mean absolute error was 0.46 eV (20% of the mean size) in ωB97M-V, 0.55 (23%) in ωB97M(2) and 0.35 (15%) in CCSD(T). So ωB97M-V missed our pass mark (0.5 eV and 15%). On the 26 reactions by which the slabs' methods were checked, the mean absolute error was 0.72 eV (21% of the mean size) in ωB97M-V, 0.85 (25%) in ωB97M(2) and 0.32 (9.4%) in CCSD(T). On the 3 that burn ligands, the mean absolute error was 1.68 eV (2.7% of the mean size) in ωB97M-V, 1.68 (2.7%) in ωB97M(2) and 0.32 (2.1%) in CCSD(T) (on the 1 that gave a value). No scored case had Rh or Ir.", "enthalpy_at_25_°C_eV": {"CCSD(T)": -4.77, "ωB97M-V": -5.51, "ωB97M(2)": -3.72}}}, "doses": [{"dose": "Rh(CH2CHCH2)(CO)2", "sum": "3 Rh(CH2CHCH2)(CO)2(g) + 3 Si* → 3 RhSi(s) + 3/2 CH3CHCH2(g) + 3/2 CH2CHCH* + 6 CO(g)", "steps": [{"step": "Rh(CH2CHCH2)(CO)2(g) → Rh(CH2CHCH2)(CO)2*", "times": "3", "rev-vdW-DF2": [-2.82, 0.0, 3.8, 3.7, 3.7], "r²SCAN+rVV10": [-3.15, 0.0, 3.8, 3.7, 3.7], "optB88-vdW": [-2.73, 0.0, 3.8, 3.7, 3.7], "RPBE": [-1.04, 0.0, 3.8, 3.7, 3.7]}, {"step": "Rh(CH2CHCH2)(CO)2* → Rh(CH2CHCH2)(CO)* + CO*", "times": "3", "rev-vdW-DF2": [-0.21, 0.5, 8.4, 9.3, 10.0], "r²SCAN+rVV10": [-0.16, 0.57, 7.6, 8.6, 9.4], "optB88-vdW": [-0.3, 0.42, 9.2, 10.0, 10.5], "RPBE": [-0.4, 0.41, 9.4, 10.1, 10.6], "bonds_at_the_saddle": "Rh–C 4.05 Å", "log10_prefactor": 13.7}, {"step": "Rh(CH2CHCH2)(CO)* → Rh(CH2CHCH2)* + CO*", "times": "3", "note": "Its top isn't a converged saddle, but is held where a learned potential's was.", "rev-vdW-DF2": [0.4, -2.2, 0.3, 2.1], "r²SCAN+rVV10": [0.49, 1.59, -4.5, -1.5, 0.5], "optB88-vdW": [0.44, -2.1, 0.4, 2.1], "RPBE": [0.36, 1.43, -2.8, -0.2, 1.6], "log10_prefactor": 12.4}, {"step": "Rh(CH2CHCH2)* → Rh* + CH2CHCH2*", "times": "3", "note": "Its lowest proposed path had no saddle. Any further barrier is the height of a pose on that path over the lowest one.", "rev-vdW-DF2": [0.77, 1.04, 1.8, 3.8, 5.1], "r²SCAN+rVV10": [0.86, 1.14, 0.7, 2.9, 4.4], "optB88-vdW": [0.7, 0.99, 2.4, 4.2, 5.5], "RPBE": [0.77, 1.18, 0.3, 2.5, 4.1], "log10_prefactor": 12.9}, {"step": "CH2CHCH2* → CH2CHCH* + H*", "times": "3/2", "rev-vdW-DF2": [0.12, 0.94, 3.6, 5.2, 6.3], "r²SCAN+rVV10": [0.05, 0.99, 3.1, 4.8, 5.9], "optB88-vdW": [0.11, 0.97, 3.4, 5.0, 6.2], "RPBE": [0.23, 0.99, 3.2, 4.8, 6.0], "bonds_at_the_saddle": "C–H 1.19 Å", "log10_prefactor": 13.5}, {"step": "CH2CHCH2* + H* → CH3CHCH2*", "times": "3/2", "rev-vdW-DF2": [0.0, 0.62, 7.1, 8.2, 9.0], "r²SCAN+rVV10": [0.06, 0.7, 6.3, 7.5, 8.3], "optB88-vdW": [-0.02, 0.68, 6.5, 7.7, 8.5], "RPBE": [-0.05, 0.69, 6.3, 7.6, 8.4], "bonds_at_the_saddle": "C–H 1.47 Å", "log10_prefactor": 13.6}, {"step": "CH3CHCH2* → CH3CHCH2(g)", "times": "3/2", "rev-vdW-DF2": [0.96, 0.96, 8.3, 9.9, 11.1], "r²SCAN+rVV10": [1.1, 1.1, 6.8, 8.7, 10.0], "optB88-vdW": [1.02, 1.02, 7.6, 9.4, 10.6], "RPBE": [0.26, 0.26, 13.0, 13.1, 13.1], "log10_prefactor": 18.4}, {"step": "CO* → CO(g)", "times": "6", "rev-vdW-DF2": [1.28, 1.28, 3.1, 5.3, 6.8], "r²SCAN+rVV10": [1.32, 1.32, 2.7, 5.0, 6.5], "optB88-vdW": [1.23, 1.23, 3.6, 5.7, 7.2], "RPBE": [0.81, 0.81, 8.1, 9.4, 10.4], "log10_prefactor": 16.6}, {"step": "Rh* → Rh(s)", "times": "3", "reaction_energy_eV": {"rev-vdW-DF2": -0.7, "r²SCAN+rVV10": -0.77, "optB88-vdW": -0.65, "RPBE": -0.54}}, {"step": "3/4 Rh(s) + Si* → 1/4 Rh3Si4(s)", "times": "4", "reaction_energy_eV": {"rev-vdW-DF2": -0.84, "r²SCAN+rVV10": -1.01, "optB88-vdW": -0.78, "RPBE": -0.84}}, {"step": "Rh3Si4(s) → 3 RhSi(s) + Si*", "reaction_energy_eV": {"rev-vdW-DF2": -0.31, "r²SCAN+rVV10": -0.2, "optB88-vdW": -0.33, "RPBE": -0.3}}]}, {"dose": "SiH3N(CH3)2", "sum": "3 RhSi(s) + 4 SiH3N(CH3)2(g) + 3/2 CH2CHCH* → Rh3Si4(s) + 3/2 CH3CHCH2(g) + 4 HN(CH3)2(g) + 5/2 H2(g) + 3 Si*", "steps": [{"step": "SiH3N(CH3)2(g) → SiH3N(CH3)2*", "times": "4", "rev-vdW-DF2": [-1.76, 0.0, 5.0, 4.9, 4.9], "r²SCAN+rVV10": [-1.98, 0.0, 5.0, 4.9, 4.9], "optB88-vdW": [-1.7, 0.0, 5.0, 4.9, 4.9], "RPBE": [-0.62, 0.0, 5.0, 4.3, 3.7]}, {"step": "SiH3N(CH3)2* → SiH2N(CH3)2* + H*", "times": "4", "rev-vdW-DF2": [-0.9, 0.05, 12.8, 12.9, 12.9], "r²SCAN+rVV10": [-0.98, 0.07, 12.6, 12.7, 12.8], "optB88-vdW": [-0.88, 0.07, 12.7, 12.8, 12.8], "RPBE": [-0.83, 0.07, 12.6, 12.7, 12.8], "bonds_at_the_saddle": "Si–H 2.11 Å", "log10_prefactor": 13.3}, {"step": "SiH2N(CH3)2* → SiHN(CH3)2* + H*", "times": "4", "rev-vdW-DF2": [0.06, 0.48, 8.6, 9.5, 10.0], "r²SCAN+rVV10": [0.06, 0.52, 8.1, 9.1, 9.7], "optB88-vdW": [0.02, 0.55, 7.8, 8.8, 9.5], "RPBE": [0.02, 0.46, 8.8, 9.6, 10.2], "bonds_at_the_saddle": "Si–H 2.78 Å", "log10_prefactor": 13.6}, {"step": "SiHN(CH3)2* → N(CH3)2* + SiH*", "times": "4", "rev-vdW-DF2": [0.56, 0.56, 8.1, 9.1, 9.8], "r²SCAN+rVV10": [0.6, 0.6, 7.8, 8.8, 9.6], "optB88-vdW": [0.54, 0.57, 7.8, 8.8, 9.6], "RPBE": [0.22, 0.36, 10.1, 10.7, 11.2], "bonds_at_the_saddle": "N–Si 2.65 Å", "log10_prefactor": 14.1}, {"step": "SiH* → Si* + H*", "times": "4", "rev-vdW-DF2": [-0.23, 0.35, 9.7, 10.3, 10.7], "r²SCAN+rVV10": [-0.21, 9.4, 10.1, 10.5], "optB88-vdW": [-0.28, 9.4, 10.1, 10.5], "RPBE": [-0.21, 0.4, 9.1, 9.8, 10.3], "bonds_at_the_saddle": "Si–H 1.58 Å", "log10_prefactor": 13.4}, {"step": "CH2CHCH* + H* → CH2CHCH2*", "times": "3/2", "rev-vdW-DF2": [-0.12, 0.82, 4.5, 6.1, 7.2], "r²SCAN+rVV10": [-0.05, 0.95, 3.2, 5.0, 6.2], "optB88-vdW": [-0.11, 0.85, 4.2, 5.8, 6.9], "RPBE": [-0.23, 0.75, 5.3, 6.7, 7.7], "bonds_at_the_saddle": "C–H 1.19 Å", "log10_prefactor": 13.3}, {"step": "CH2CHCH2* + H* → CH3CHCH2*", "times": "3/2", "values": "as above"}, {"step": "CH3CHCH2* → CH3CHCH2(g)", "times": "3/2", "values": "as above"}, {"step": "N(CH3)2* + H* → HN(CH3)2*", "times": "4", "rev-vdW-DF2": [-0.21, 0.63, 6.2, 7.3, 8.0], "r²SCAN+rVV10": [-0.23, 0.69, 5.5, 6.7, 7.6], "optB88-vdW": [-0.11, 0.76, 4.8, 6.1, 7.1], "RPBE": [-0.12, 0.79, 4.5, 5.9, 6.9], "bonds_at_the_saddle": "N–H 1.53 Å", "log10_prefactor": 12.8}, {"step": "HN(CH3)2* → HN(CH3)2(g)", "times": "4", "rev-vdW-DF2": [1.6, 1.6, 1.0, 3.7, 5.6], "r²SCAN+rVV10": [1.79, 1.79, -1.0, 2.0, 4.2], "optB88-vdW": [1.62, 1.62, 0.8, 3.5, 5.4], "RPBE": [0.81, 0.81, 9.4, 10.7, 11.5], "log10_prefactor": 17.8}, {"step": "3 RhSi(s) + Si* → Rh3Si4(s)", "reaction_energy_eV": {"rev-vdW-DF2": 0.31, "r²SCAN+rVV10": 0.2, "optB88-vdW": 0.33, "RPBE": 0.3}}, {"step": "2 H* → H2*", "times": "5/2", "note": "Its top is the highest of several saddles.", "rev-vdW-DF2": [0.52, 0.73, 6.4, 7.7, 8.5], "r²SCAN+rVV10": [0.69, 0.84, 5.3, 6.7, 7.7], "optB88-vdW": [0.55, 0.88, 4.9, 6.4, 7.5], "RPBE": [0.46, 0.84, 5.3, 6.7, 7.7], "bonds_at_the_saddle": "H–H 1.30 Å", "log10_prefactor": 14.1}, {"step": "H2* → H2(g)", "times": "5/2", "rev-vdW-DF2": [0.05, 0.05, 11.7, 11.7, 11.6], "r²SCAN+rVV10": [0.05, 0.05, 11.7, 11.7, 11.6], "optB88-vdW": [0.07, 0.07, 11.6, 11.5, 11.5], "RPBE": [-0.01, 0.0, 12.4, 12.3, 12.1], "log10_prefactor": 12.2}]}]}, "competing_reactions": {"fastest_steps_of_each_reactant_and_ligand": {"Rh(CH2CHCH2)(CO)2*": [{"step": "Rh(CH2CHCH2)(CO)2* → Rh(CO)2* + CH2CHCH2*", "rev-vdW-DF2": [-0.45, 0.15, 12.2, 12.5, 12.7], "r²SCAN+rVV10": [-0.45, 0.16, 12.0, 12.3, 12.5], "optB88-vdW": [-0.54, 0.06, 13.0, 13.1, 13.1], "RPBE": [-0.83, 0.0, 13.0, 13.1, 13.1], "bonds_at_the_saddle": "Rh–C 2.67 Å", "log10_prefactor": 13.7}, {"step": "Rh(CH2CHCH2)(CO)2* + H* → Rh(CO)2* + CH3CHCH2*", "note": "Its top isn't a converged saddle, but is held where a learned potential's was.", "rev-vdW-DF2": [-0.45, 9.5, 10.2, 10.7], "r²SCAN+rVV10": [-0.39, 0.45, 8.7, 9.5, 10.1], "optB88-vdW": [-0.56, 0.32, 10.1, 10.7, 11.1], "RPBE": [-0.88, 0.28, 10.6, 11.1, 11.4], "log10_prefactor": 13.5}, {"step": "Rh(CH2CHCH2)(CO)2* → Rh(CH2CHCH2)(CO)* + CO*", "values": "as above"}, {"step": "Rh(CH2CHCH2)(CO)2* → Rh(CH2CHCH2)(CO)2(g)", "rev-vdW-DF2": [2.82, 2.82, -9.8, -4.8, -1.2], "r²SCAN+rVV10": [3.15, 3.15, -13.4, -7.7, -3.7], "optB88-vdW": [2.73, 2.73, -8.9, -4.0, -0.5], "RPBE": [1.04, 1.04, 9.2, 10.9, 12.2], "log10_prefactor": 20.1}], "SiH3N(CH3)2*": [{"step": "SiH3N(CH3)2* → SiH2N(CH3)2* + H*", "values": "as above"}, {"step": "SiH3N(CH3)2* → N(CH3)2* + SiH3*", "rev-vdW-DF2": [-0.21, 0.69, 5.8, 7.1, 8.0], "r²SCAN+rVV10": [-0.21, 0.78, 4.9, 6.3, 7.3], "optB88-vdW": [-0.22, 0.63, 6.4, 7.6, 8.4], "RPBE": [-0.37, 0.73, 5.4, 6.8, 7.7], "bonds_at_the_saddle": "N–Si 2.23 Å", "log10_prefactor": 13.2}, {"step": "SiH3N(CH3)2* → SiH3N(CH3)2(g)", "rev-vdW-DF2": [1.76, 1.76, 0.5, 3.6, 5.8], "r²SCAN+rVV10": [1.98, 1.98, -1.9, 1.6, 4.1], "optB88-vdW": [1.7, 1.7, 1.1, 4.1, 6.2], "RPBE": [0.62, 0.62, 12.7, 13.1, 13.1], "log10_prefactor": 19.1}], "CH2CHCH2*": [{"step": "CH2CHCH2* → CH2CHCH* + H*", "values": "as above"}, {"step": "CH2CHCH2* → CH2CCH2* + H*", "rev-vdW-DF2": [0.42, 1.26, 1.0, 3.0, 4.5], "r²SCAN+rVV10": [1.33, 0.2, 2.4, 3.9], "optB88-vdW": [0.43, 1.4, -0.5, 1.7, 3.4], "RPBE": [0.63, 1.48, -1.3, 1.1, 2.8], "bonds_at_the_saddle": "C–H 1.72 Å", "log10_prefactor": 14.1}], "CO*": [{"step": "CO* → CO(g)", "values": "as above"}, {"step": "CO* → C* + O*", "rev-vdW-DF2": [1.58, 2.48, -13.8, -9.2, -6.0], "r²SCAN+rVV10": [1.52, 2.57, -14.7, -10.0, -6.7], "optB88-vdW": [1.5, 2.41, -13.0, -8.6, -5.5], "RPBE": [1.65, 2.48, -13.8, -9.2, -6.0], "bonds_at_the_saddle": "C–O 2.26 Å", "log10_prefactor": 12.6}]}, "the_precursor_alone": {"about": "One dose and purge of the precursor on the clean face at 400 °C, in rev-vdW-DF2's simulation.", "gases_given_off_less_taken_up_per_nm2": {"CO(g)": 83, "Rh(CH2CHCH2)(CO)2(g)": -42, "CH3CHCH2(g)": 23, "CH2CCH2(g)": 14, "C2H2(g)": 6.9, "H2(g)": 0.53, "C2H4(g)": 0.073}, "left_on_each_nm2": {"C2*": 0.12, "Rh*": 0.094}, "one_of_its_routes": "Rh(CH2CHCH2)(CO)2(g) → Rh(s) + 1/2 CH3CHCH2(g) + 1/2 CH2CCH2(g) + 2 CO(g)", "steps": [{"step": "Rh(CH2CHCH2)(CO)2(g) → Rh(CH2CHCH2)(CO)2*", "values": "as above"}, {"step": "Rh(CH2CHCH2)(CO)2* → Rh(CH2CHCH2)(CO)* + CO*", "values": "as above"}, {"step": "Rh(CH2CHCH2)(CO)* → Rh(CH2CHCH2)* + CO*", "values": "as above"}, {"step": "Rh(CH2CHCH2)* → Rh* + CH2CHCH2*", "values": "as above"}, {"step": "CH2CHCH2* → CH2CCH2* + H*", "times": "1/2", "values": "as above"}, {"step": "CH2CHCH2* + H* → CH3CHCH2*", "times": "1/2", "values": "as above"}, {"step": "CH3CHCH2* → CH3CHCH2(g)", "times": "1/2", "values": "as above"}, {"step": "CH2CCH2* → CH2CCH2(g)", "times": "1/2", "rev-vdW-DF2": [1.84, 1.84, -0.6, 2.6, 4.9], "r²SCAN+rVV10": [2.06, 2.06, -3.0, 0.7, 3.2], "optB88-vdW": [1.79, 1.79, -0.1, 3.1, 5.3], "RPBE": [0.94, 0.94, 9.0, 10.6, 11.7], "log10_prefactor": 18.8}, {"step": "CO* → CO(g)", "times": "2", "values": "as above"}, {"step": "Rh* → Rh(s)", "values": "as above"}]}, "by_thermodynamics": {"about": "Each reactant's most favourable overall reaction by itself or with the film, whatever its rate, among the calculated solids and this network's gases, by rev-vdW-DF2's free energy at 300 °C.", "Rh(CH2CHCH2)(CO)2": {"reaction": "4 RhSi(s) + Rh(CH2CHCH2)(CO)2(g) → Rh5Si3(s) + SiO2(s) + 15/4 C(s) + 5/4 CH4(g)", "electronic energy, and free energy at 200, 300 and 400 °C with each gas at 1 bar, in eV": {"rev-vdW-DF2": [-7.3, -6.84, -6.76, -6.67], "r²SCAN+rVV10": [-7.89, -7.44, -7.36, -7.26], "optB88-vdW": [-7.48, -7.03, -6.95, -6.85], "RPBE": [-5.54, -5.08, -5.0, -4.91]}, "agreement": "The functionals agree on the sign at 300 °C, where they differ by up to 2.36 eV, or 36% of its mean size."}, "SiH3N(CH3)2": {"reaction": "SiH3N(CH3)2(g) → 1/4 Si3N4(s) + 1/4 SiC(s) + H2(g) + 7/4 CH4(g)", "electronic energy, and free energy at 200, 300 and 400 °C with each gas at 1 bar, in eV": {"rev-vdW-DF2": [-2.97, -3.84, -4.0, -4.16], "r²SCAN+rVV10": [-3.24, -4.11, -4.27, -4.43], "optB88-vdW": [-3.0, -3.87, -4.04, -4.19], "RPBE": [-2.63, -3.5, -3.66, -3.82]}, "agreement": "The functionals agree on the sign at 300 °C, where they differ by up to 0.61 eV, or 15% of its mean size."}}, "decomposition_in_the_gas": {"method": "Single points in Gaussian bases in our DFT code, on PBE0-D3(BJ) structures, for the single steps that a search with the learned potential OrbMol-v2 found likeliest. Saddles have transition-state theory's rates, and bonds that break without one a ceiling, from rejoining at every collision. The rates are for 10 Pa of the vapour in 100 Pa of N2, and are forward ones alone, so less is lost where the products rejoin. Surfaces, chains and routes of several steps aren't counted, and can be far faster. Against 5 measured rates of silanes' and aluminium alkyls' eliminations at high pressure, the rates were off by a mean factor of 18.1 in ωB97M-V, 19.8 in PBE0-D3(BJ) and 86.0 in r²SCAN-D4. As free-energy barriers, in ωB97M-V, 8 differences between them of over 0.2 eV (0.68 on average) were 29% off, and 100% had the right sign. So ωB97M-V missed our pass mark (tenfold, with differences under 50% off and 85% right in sign). No transition metal's rate was checked, nor the slowing at low pressure. These rates aren't in the simulation.", "Rh(CH2CHCH2)(CO)2": {"fastest_at_400_°C": "Rh(CH2CHCH2)(CO)2 → Rh(CH2CHCH2)(CO) + CO", "log10 of a ceiling on the calculated channels' forward rate per second at 200, 300 and 400 °C": {"ωB97M-V": [-1.3, 1.8, 3.7], "PBE0-D3(BJ)": [-3.8, 0.0, 2.5], "r²SCAN-D4": [-5.3, -1.3, 1.5], "ωB97M(2)": [-3.3, 0.4, 2.8], "CCSD(T)": [-2.2, 1.2, 3.3]}}, "SiH3N(CH3)2": {"fastest_at_400_°C": "SiH3N(CH3)2 → SiHN(CH3)2 + H2", "log10 of the calculated channels' forward rate per second at 200, 300 and 400 °C": {"ωB97M-V": [-14.8, -9.8, -6.3], "PBE0-D3(BJ)": [-13.4, -8.7, -5.3], "r²SCAN-D4": [-12.9, -8.3, -4.9], "ωB97M(2)": [-15.8, -10.6, -7.0], "CCSD(T)": [-15.0, -10.0, -6.5]}}}}, "simulated_growth": {"about": "Simulated every 25 °C. Growth is the metal's atoms a nm² in the last cycle, and counts from 0.15. It's unlimited, as in chemical vapour deposition, if it's over 30 or if a dose of the precursor by itself still deposits over a quarter as much after 200 to 1,900 s of it, on the shared steps, which lack any traps or routes that this cycle's add. That deposit may then still be changing, by tenfold or more. What one reactant deposits otherwise is named at about that share, and etching is a net loss of the metal. Such rates assume an endless supply of gas. Self-limited growth needn't be saturated, since the cycle may clear the residues that stop a reactant by itself. A window is where growth is self-limited, the metal's share of the deposit is within 9 at.% of the film's, the precursor doesn't go on depositing with its residues, and no foreign solid is named. One is named only if it's favoured at the end of every dose (in unlimited growth, of the precursor's), among the elements and the incomplete set of compounds, nearly all binary, that were calculated. The face also has to hold over one atom a nm² of each of its foreign elements, even if only in whole ligands, so a solid may be favoured within a window too. Of several, the one that gains most for each of its atoms is named, though another may be more stable. Where the cycles swing, and no solid passes that test in all of them, one that passes it in over half of them is named. All four functionals put every checked deposition from a halide, a carbonyl or RuO4 too far uphill, by about half of its enthalpy's mean size, so a lack of growth, or etching, may be false even where they agree.", "doubt": "At 300 to 325 °C in rev-vdW-DF2; 125 to 250 °C in RPBE the deposit's ratio of Si to Rh is over an eighth off 1, so some or all of it is another silicide or the metal, though it counts as RhSi. Any metal from the precursor by itself grows at this compound face's rates, though it would soon cover the face, so such growth may be false. The precursor's carbon has no sink in the model's main runs, so any that stays shuts the face, and limits the growth by assumption. A lack of deposition by the precursor alone, or a window's upper end, is therefore no sign that it's stable. In the other limit, if its carbon can also become graphite with no barrier, which may be too easy, the precursor alone first goes on depositing at 300 °C in rev-vdW-DF2. Only bare C atoms and chains become graphite, so any other fragments can jam the face, and delay that by over 100 K. In rev-vdW-DF2 at 325 °C more of the metal goes into Rh3Si4 than into RhSi. It counts as the film because the whole deposit is within 9 at.% of its composition. At 225 °C in r²SCAN+rVV10 the cycles don't settle, but swing, and their mean is given. Such swings need the model's uniform layer, and may not be real. In rev-vdW-DF2 at 325 to 375 °C a dose converts or removes nearly all of the main solid in the one layer within reach, so with a deeper reach it might go on. Whether rev-vdW-DF2 has a window rests on which adsorbates are assumed to crowd each other.", "rev-vdW-DF2": {"outcomes": {"50 °C": "no growth of RhSi", "75 to 175 °C": "no growth of RhSi, with solid C favoured", "200 to 275 °C": "self-limited growth, with solid C favoured", "300 °C": "self-limited growth", "325 °C": "self-limited growth; a dose converts or removes nearly all of the main solid within reach, so the amounts may depend on that assumed depth", "350 to 375 °C": "unlimited growth, with solid C favoured; a dose converts or removes nearly all of the main solid within reach, so the amounts may depend on that assumed depth", "400 to 650 °C": "unlimited growth, with solid C favoured"}, "°C": [100, 150, 200, 250, 300, 350, 400], "Rh in a cycle": [0, 0.0087, 3.1, 10, 16, 41], "Si in a cycle": [0, 0.012, 4.2, 14, 22, 55], "Rh from the precursor alone, with no sink for its carbon": [0, 0.0074, 0.025, 0.013, 0.43, 14, 41], "Rh from the precursor alone, if its residues can form solids, and its carbon graphite, with no barrier": [0, 0.0074, 0.025, 0.013, 0.47, 14, 45], "C left in broken ligands by its first dose": [3.2, 7.8, 9.2, 0.93, 0.27], "at_175_°C_where_the_cycles_give_no_growth": {"left_on_each_nm2": {"Si*": 15, "Rh(CH2CHCH2)(CO)*": 2.0, "CN*": 0.33}, "most_limiting_step": "CH2CHCH2* + H* → CH3CHCH2*, in the dose and purge of SiH3N(CH3)2. Its barrier on the bare face is 0.62 eV. Made ten times faster both ways, it raises the growth a few cycles later from 0.1 to 0.5, the most of 32 tried that pile up no residue. Over the last 20 of 200 more cycles the mean growth is 0.19 with that haste, and 0.1 without."}}, "r²SCAN+rVV10": {"outcomes": {"50 to 75 °C": "no growth of RhSi", "100 to 225 °C": "no growth of RhSi, with solid C favoured", "250 to 350 °C": "self-limited growth, with solid C favoured", "375 °C": "unlimited growth, with solid C favoured", "400 °C": "unlimited growth, with solid C favoured; a dose converts or removes nearly all of the main solid within reach, so the amounts may depend on that assumed depth", "425 to 650 °C": "unlimited growth, with solid C favoured"}, "°C": [100, 150, 200, 250, 300, 350, 400], "Rh in a cycle": [0, 0, 0.0064, 0.54, 2.6, 5.7, 14], "Si in a cycle": [0, 0, 0.0085, 0.71, 3.5, 7.7, 19], "Rh from the precursor alone, with no sink for its carbon": [0, 0, 0, 0.027, 0.04, 0.91, 12], "Rh from the precursor alone, if its residues can form solids, and its carbon graphite, with no barrier": [0, 0, 0, 0.027, 0.043, 1.0, 14], "where_the_layer_swings_from_cycle_to_cycle_so_that_the_last_ones'_mean_is_given": "225 °C", "C left in broken ligands by its first dose": [1.8, 2.2, 5.3, 5.2, 1.8], "at_225_°C_where_the_cycles_give_no_growth": {"left_on_each_nm2": {"Si*": 15, "Rh(CH2CHCH2)(CO)*": 2.6, "CN*": 0.27, "CH2CHCH*": 0.16}}}, "optB88-vdW": {"outcomes": {"50 °C": "no growth of RhSi", "75 to 150 °C": "no growth of RhSi, with solid C favoured", "175 to 200 °C": "self-limited growth, with solid Si3N4 favoured", "225 to 350 °C": "self-limited growth, with solid C favoured", "375 °C": "unlimited growth, with solid C favoured; a dose converts or removes nearly all of the main solid within reach, so the amounts may depend on that assumed depth", "400 to 650 °C": "unlimited growth, with solid C favoured"}, "°C": [100, 150, 200, 250, 300, 350, 400], "Rh in a cycle": [0, 0.029, 1.1, 1.8, 11, 13, 17], "Si in a cycle": [0.0055, 0.039, 1.5, 2.4, 14, 18, 23], "Rh from the precursor alone, with no sink for its carbon": [0, 0, 0.019, 0, 0.06, 1.6, 16], "Rh from the precursor alone, if its residues can form solids, and its carbon graphite, with no barrier": [0, 0, 0.019, 0, 0.064, 17], "earlier_cycles_that_did_grow_where_the_last_doesn't,_if_ten_or_more": {"150 °C": 27}, "C left in broken ligands by its first dose": [2.7, 0.44, 4.2, 8.4, 15, 15, 0.033], "at_150_°C_where_the_cycles_give_no_growth": {"left_on_each_nm2": {"Si*": 15, "Rh(CH2CHCH2)(CO)*": 2.3, "CN*": 0.82, "CH2NC*": 0.43}, "most_limiting_step": "None was confirmed. Making Rh(CO)* → Rh* + CO* ten times faster both ways raises the growth a few cycles later from 0.029 to 0.81, the most of 23 tried that pile up no residue, but that gain fades. Over the last 20 of 200 more cycles the mean growth is 0.087 with that haste, and 0.03 without. No other step was followed so long."}}, "RPBE": {"outcomes": {"50 to 100 °C": "no growth of RhSi", "125 to 250 °C": "self-limited growth", "275 to 300 °C": "unlimited growth, with solid C favoured; a dose converts or removes nearly all of the main solid within reach, so the amounts may depend on that assumed depth", "325 to 600 °C": "unlimited growth, with solid C favoured", "625 to 650 °C": "unlimited growth"}, "°C": [100, 150, 200, 250, 300, 350, 400], "Rh in a cycle": [0.11, 3.0, 3.6, 10, 13, 13, 22], "Si in a cycle": [0.15, 4.0, 4.8, 14, 17, 17, 30], "Rh from the precursor alone, with no sink for its carbon": [0, 0.022, 0.0064, 1.2, 7.5, 43, 310], "Rh from the precursor alone, if its residues can form solids, and its carbon graphite, with no barrier": [0, 0.022, 0.0064, 1.2, 7.5, 43, 310], "C left in broken ligands by its first dose": [0.072, 0.21, 4.8, 11, 1.5, 0.011, 0], "at_100_°C_where_the_cycles_give_no_growth": {"left_on_each_nm2": {"Si*": 13, "Rh(CH2CHCH2)(CO)*": 2.5, "Rh(CO)*": 0.29}, "most_limiting_step": "Rh(CO)* → Rh* + CO*, in the dose and purge of SiH3N(CH3)2. Its barrier on the bare face is 1.08 eV. Made ten times faster both ways, it raises the growth a few cycles later from 0.11 to 0.91, the most of 16 tried that pile up no residue. Over the last 20 of 200 more cycles the mean growth is 0.91 with that haste, and 0.11 without. It makes a bare adatom, which real growth may not need."}}, "rev-vdW-DF2, if every adsorbate crowds every other": {"50 to 375 °C": "no growth of RhSi", "400 °C": "unlimited growth", "425 to 650 °C": "unlimited growth, with solid C favoured"}}, "one_simulated_cycle": {"about": "Cycle 8 of rev-vdW-DF2's simulation at 325 °C, on each nm². Only the largest amounts are given.", "doses": [{"dose": "Rh(CH2CHCH2)(CO)2", "gases_given_off_less_taken_up": {"CO(g)": 29, "Rh(CH2CHCH2)(CO)2(g)": -14, "CH3CHCH2(g)": 5.7, "CH2CCH2(g)": 0.91, "C2H2(g)": 0.4, "HCN(g)": 0.18, "H2(g)": 0.059}, "left_after_its_purge": {"CH2CHCH*": 4.7, "SiCH2CHCH2*": 2.9, "CN*": 0.32}, "change_in_solids": {"RhSi(s)": 21, "Rh3Si4(s)": -2.1}}, {"dose": "SiH3N(CH3)2", "gases_given_off_less_taken_up": {"H2(g)": 29, "SiH3N(CH3)2(g)": -19, "CH3NCH2(g)": 9.0, "CH3CHCH2(g)": 7.6, "HN(CH3)2(g)": 7.2, "HCN(g)": 2.8, "CH2CCH2(g)": 0.68}, "left_after_its_purge": {"Si*": 15, "CN*": 0.5}, "change_in_solids": {"RhSi(s)": -21, "Rh3Si4(s)": 6.9}}]}, "simulated_window_up_to_400_°C": {"rev-vdW-DF2": "300 to 325 °C", "r²SCAN+rVV10": "none", "optB88-vdW": "none", "RPBE": "125 to 250 °C", "agreement": "The functionals disagree on whether there is one.", "rev-vdW-DF2, if every adsorbate crowds every other": "none", "rev-vdW-DF2, if the steps whose tops weren't found have no barrier": "300 to 325 °C", "what the precursor's own deposition leaves of each window if its carbon can also become graphite with no barrier": {"rev-vdW-DF2": "300 to 325 °C", "RPBE": "125 to 250 °C"}, "caveat": "Within rev-vdW-DF2's window, a long dose of the precursor by itself favours solid C. It might go on decomposing on that solid, which the model can't show, so a real window may end far lower.", "solids_within_a_cycle": "At 325 °C rev-vdW-DF2 favours solid C after Rh(CH2CHCH2)(CO)2, by 1.99 eV an atom. The model keeps such atoms on top, for another dose to remove, so a real film may be less pure, or that solid.", "self-limited growth, without the window's other conditions": {"rev-vdW-DF2": "200 to 325 °C", "r²SCAN+rVV10": "250 to 350 °C", "optB88-vdW": "175 to 350 °C", "RPBE": "125 to 250 °C"}}}